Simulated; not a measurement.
{"subject": "A step of wet etching: the Ge–O bond of Ge(GeH₃)(OH)₂–OGeH₃, attacked in water by HF₂⁻, with 3 further water molecules", "context": "The cluster is a free molecule that stands for one site of germanium's native oxide, with no lattice to hold it. The etchant is met in buffered and dilute HF. Clusters and etchants are crossed systematically, so this needn't be a workable etch, and one step's rate isn't a film's etch rate.", "cluster_smiles": "[OH][Ge:1]([OH])([GeH3])[O:2][GeH3]", "etchant_smiles": "[F-:3].F", "numbered_atoms": "1 is the centre, 2 leaves it, and 3 or an atom like it attacks. Protons on N, O, S and halogens are free to move, so the names are of the starting forms.", "total_charge": -1, "method": {"search": "A learned potential (OrbMol-v2), with a correction for the solvent that we fitted to DFT, searched at random for the complexes, intermediates and saddles, with protons passing directly or by way of the other molecules. It kept only paths on which the named etchant breaks the named bond, though a water may bind the centre too, and which leave the cluster's other bonds whole. So an attack by another of the molecules, on another bond or on a capping group may be faster. Most of that search ran on a quicker network that we taught to copy the potential, which then refined the lowest. All structures are closed shells, so no path by way of radicals, or of the solid's own electrons and holes, was searched.", "structures_and_vibrations": "B3LYP-D4 in PySCF, in a C-PCM continuum of water with SMD's radii (but at least 2 Å for metals), then converged the lowest candidates, followed each saddle downhill to both its ends by relaxations in short steps, and gave the vibrations, by differences of its forces. Its basis is def2-SVP on H to F, and def2-TZVP on heavier atoms without the main groups' f functions, with diffuse functions on N, chalcogens and halogens. Every structure, vibration and energy here is from DFT or beyond. ", "energies": "Final energies are single points by PySCF, in the def2-TZVPD basis with density fitting, in SMD's continuum of water at 25 °C, with SMD18's radii for Br and I and at least 2 Å for each metal. Elements past Kr have def2's scalar-relativistic core potentials, and there is no other relativity, no spin–orbit coupling and no counterpoise correction. The second continuum is C-PCM, with 1.2 times the van der Waals radii (1.32 Å for H, and at least 2.4 Å for metals) and no surface tensions. The values in a vacuum are on the same structures. There most ions with two or more negative charges don't bind their last electrons, which only the basis holds in. CCSD(T) is a composite estimate of its basis limit in a vacuum, with ωB97M-V's solvation energy added: Hartree–Fock in quadruple zeta, MP2's correlation extrapolated from triple and quadruple zeta (both by PySCF), and Psi4's DLPNO-CCSD(T) less its local MP2 in triple zeta, with its normal cut-offs, but for a tight one on pairs and looser ones on triples. The bases are jun-cc-pV(n+d)Z for H, B to F and Al to Cl, cc-pwCVnZ for the d block, and aug-cc-pwCVnZ less its highest diffuse shell for the heavier p block, with core potentials from Cu on. The d block's outer cores and the heavier p block's d shells are correlated, and other cores are frozen. On 14 small reactions of ours, the local approximation was 0.014 eV (0.6% of their mean size) from canonical CCSD(T) on average, and at most 0.04 eV (3%), and bound every complex a little too weakly.", "charges_and_bond_orders": "Charges, Wiberg's bond orders (both in intrinsic atomic orbitals) and frontier levels are ωB97M-V's in SMD. Atoms are numbered by their lines in that point's own structure, and angles are in degrees.", "free_energies": "A free energy adds to each method's energy the zero-point and thermal terms of a rigid rotor and harmonic oscillator, with Grimme's free-rotor entropy for soft modes, at 1 mol/L. Each state is the lowest arrangement that was found for it, with no symmetry number or entropy of conformers, so values are for one bond. Changes of conformer and of hydrogen bonds, the moves of protons away from an intermediate's centre or within the reactants' and products' complexes, and a metal's uptake of water are all taken to be fast.", "barriers_and_rates": "The barrier is the largest rise in free energy along the path, from the separate reactants, their complex, or any intermediate that is reached before that rise's top. B3LYP-D4, with estimated thermal terms, judges which minima off the path are so reached. But where such a minimum seemed deep enough to raise the barrier, and its way in lay within about 30 kJ/mol of that top, ωB97M-V at 25 °C settles it for all methods. Every method's barrier is along the path that is lowest by ωB97M-V, which needn't be its own lowest. Rates are Eyring's, with no tunnelling or recrossing. The continuum is that of pure water at 25 °C at every temperature, which is a rough stand-in for a hot or concentrated bath, and its own entropy is counted in the energy. Bringing molecules together costs a gas's entropy here, so a barrier from the separate reactants probably grows too fast with temperature, by roughly 15 kJ/mol in 100 K, and these rates give no reliable activation energy."}, "known_errors": "These calculations missed their check against measurements, in every method. On 31 measured rates of molecules in water, ωB97M-V's barriers are 13 kJ/mol (17%) off on average, which is over a hundredfold in rate. It orders 49 of 53 clearly different pairs of molecules' rates rightly, but its differences are about as far off as the measured ones are large. Against 19 etch rates of Si, Ge and their compounds, each taken as one site's barrier, it's 27 kJ/mol (30%) off, and orders only 16 of 21 clear pairs rightly, so it doesn't predict selectivities. Its 22 activation energies are 30 kJ/mol (51%) too low on average. No molecule tested an oxidation, fluoride's attack on Si, or any bond of Si or Ge but Si–O, and nothing tested HfO₂, ZrO₂, a low-k film or any III–V compound but AlN. In our own tests, three new searches in place of the one, with an earlier and less thorough way of following them up, moved 102 barriers by 4 kJ/mol (6%) on average, 13 of them by over 10, and by at most 26. Converging and vibrating the structures again in a triple-zeta basis on every atom moved 21 smaller cases' barriers by 1.2 kJ/mol (1.4%) on average, and by at most 4. The forces leave out the grid's response. Adding it, on a finer grid, moved 34 structures' free energies by 0.3 kJ/mol on average (0.4% of a typical barrier), and by at most 3.", "separate_reactants": {"about": "The zero of every level is the cluster alone at 1 mol/L, and the etchant together with its waters at 1 mol/L, each in the continuum. The etchant's waters are arranged as in a further search, for forms with fewer hydrogen bonds, whose softer vibrations lower the free energy. ", "cluster": {"centre": "Ge2", "centre's_charge": 1.36, "centre's_neighbours": [{"atoms": "Ge2–O5", "group": "O(Ge), which leaves", "length_ang": 1.791, "bond_order": 0.76, "charge": -0.95, "hydrogen_bonds_accepted": 0}, {"atoms": "Ge2–O1", "group": "OH", "length_ang": 1.803, "bond_order": 0.75, "charge": -0.88, "hydrogen_bonds_accepted": 0, "angle_from_the_leaving_atom": 104}, {"atoms": "Ge2–O3", "group": "OH", "length_ang": 1.807, "bond_order": 0.74, "charge": -0.89, "hydrogen_bonds_accepted": 0, "angle_from_the_leaving_atom": 107}, {"atoms": "Ge2–Ge4", "group": "GeH₃", "length_ang": 2.442, "bond_order": 0.89, "charge": 0.25, "angle_from_the_leaving_atom": 115}], "highest_filled_eV": -9.857, "lowest_empty_eV": 0.754}, "etchant_with_its_waters": {"molecules": "HF₂⁻ + 3 H₂O", "highest_filled_eV": -11.33, "imaginary_modes_counted_as_real_per_cm": ["52i"]}}, "mechanism": "associative: the centre takes a new group, and the bond breaks afterwards", "lowest_path_found": [{"point": "the reactants' complex", "molecules": "Ge₃H₈O₃ + HF₂⁻ + 3 H₂O", "free_energy_at_25_C_kJ_per_mol": {"ωB97M-V": 23.3, "PBE0-D3(BJ)": 20.3, "r²SCAN-D4": 12.6, "LC-ωPBE-D3(BJ)": 29.0, "ωB97M-V in C-PCM": 18.9}, "energy_without_thermal_terms_by_ωB97M-V_kJ_per_mol": -60.9, "centre": "Ge2", "centre's_charge": 1.32, "centre's_neighbours": [{"atoms": "Ge2–O5", "group": "O(Ge), which leaves", "length_ang": 1.806, "bond_order": 0.73, "charge": -0.92, "hydrogen_bonds_accepted": 1}, {"atoms": "Ge2–O1", "group": "OH", "length_ang": 1.794, "bond_order": 0.79, "charge": -0.89, "hydrogen_bonds_accepted": 0, "angle_from_the_leaving_atom": 104}, {"atoms": "Ge2–O3", "group": "OH", "length_ang": 1.806, "bond_order": 0.75, "charge": -0.87, "hydrogen_bonds_accepted": 1, "angle_from_the_leaving_atom": 106}, {"atoms": "Ge2–Ge4", "group": "GeH₃", "length_ang": 2.431, "bond_order": 0.93, "charge": 0.28, "angle_from_the_leaving_atom": 115}]}, {"point": "saddle 1", "what": "Between the two ends of its descents, Ge2–F7 forms.", "unstable_mode_per_cm": "57i", "that_mode_mostly_changes": ["Ge2–F7"], "free_energy_at_25_C_kJ_per_mol": {"ωB97M-V": 46.7, "PBE0-D3(BJ)": 50.2, "r²SCAN-D4": 40.6, "LC-ωPBE-D3(BJ)": 53.3, "ωB97M-V in C-PCM": 37.3}, "energy_without_thermal_terms_by_ωB97M-V_kJ_per_mol": -26.6, "centre": "Ge2", "centre's_charge": 1.33, "centre's_neighbours": [{"atoms": "Ge2–O5", "group": "O(Ge), which leaves", "length_ang": 1.839, "bond_order": 0.66, "charge": -0.88, "hydrogen_bonds_accepted": 1}, {"atoms": "Ge2–O1", "group": "OH", "length_ang": 1.81, "bond_order": 0.73, "charge": -0.86, "hydrogen_bonds_accepted": 1, "angle_from_the_leaving_atom": 98}, {"atoms": "Ge2–O3", "group": "OH", "length_ang": 1.804, "bond_order": 0.75, "charge": -0.88, "hydrogen_bonds_accepted": 0, "angle_from_the_leaving_atom": 97}, {"atoms": "Ge2–Ge4", "group": "GeH₃", "length_ang": 2.426, "bond_order": 0.9, "charge": 0.28, "angle_from_the_leaving_atom": 108}, {"atoms": "Ge2–F7", "group": "F", "length_ang": 2.556, "bond_order": 0.12, "charge": -0.68, "hydrogen_bonds_accepted": 2, "angle_from_the_leaving_atom": 170}]}, {"point": "intermediate 1", "what": "an adduct", "molecules": "Ge₃H₈O₃F⁻ + HF + 3 H₂O", "free_energy_at_25_C_kJ_per_mol": {"ωB97M-V": 38.6, "PBE0-D3(BJ)": 44.5, "r²SCAN-D4": 31.0, "LC-ωPBE-D3(BJ)": 46.3, "ωB97M-V in C-PCM": 26.4}, "energy_without_thermal_terms_by_ωB97M-V_kJ_per_mol": -42.8, "centre": "Ge2", "centre's_charge": 1.36, "centre's_neighbours": [{"atoms": "Ge2–O5", "group": "O(Ge), which leaves", "length_ang": 1.959, "bond_order": 0.48, "charge": -0.86, "hydrogen_bonds_accepted": 2}, {"atoms": "Ge2–O1", "group": "OH", "length_ang": 1.831, "bond_order": 0.69, "charge": -0.83, "hydrogen_bonds_accepted": 1, "angle_from_the_leaving_atom": 88}, {"atoms": "Ge2–O3", "group": "OH", "length_ang": 1.829, "bond_order": 0.69, "charge": -0.85, "hydrogen_bonds_accepted": 1, "angle_from_the_leaving_atom": 89}, {"atoms": "Ge2–Ge4", "group": "GeH₃", "length_ang": 2.434, "bond_order": 0.9, "charge": 0.24, "angle_from_the_leaving_atom": 97}, {"atoms": "Ge2–F7", "group": "F", "length_ang": 1.944, "bond_order": 0.42, "charge": -0.68, "hydrogen_bonds_accepted": 0, "angle_from_the_leaving_atom": 173}]}, {"point": "saddle 2", "what": "Between the two ends of its descents, Ge2–O5 breaks and H20 moves from F8 to O5.", "unstable_mode_per_cm": "75i", "that_mode_mostly_changes": ["O5–H20", "F8–H20"], "free_energy_at_25_C_kJ_per_mol": {"ωB97M-V": 50.7, "PBE0-D3(BJ)": 55.8, "r²SCAN-D4": 40.3, "LC-ωPBE-D3(BJ)": 59.7, "ωB97M-V in C-PCM": 46.1}, "energy_without_thermal_terms_by_ωB97M-V_kJ_per_mol": -30.2, "centre": "Ge2", "centre's_charge": 1.35, "centre's_neighbours": [{"atoms": "Ge2–O5", "group": "O(Ge), which leaves", "length_ang": 2.064, "bond_order": 0.4, "charge": -0.87, "hydrogen_bonds_accepted": 2}, {"atoms": "Ge2–O1", "group": "OH", "length_ang": 1.828, "bond_order": 0.7, "charge": -0.84, "hydrogen_bonds_accepted": 1, "angle_from_the_leaving_atom": 89}, {"atoms": "Ge2–O3", "group": "OH", "length_ang": 1.813, "bond_order": 0.74, "charge": -0.89, "hydrogen_bonds_accepted": 0, "angle_from_the_leaving_atom": 87}, {"atoms": "Ge2–Ge4", "group": "GeH₃", "length_ang": 2.436, "bond_order": 0.9, "charge": 0.25, "angle_from_the_leaving_atom": 95}, {"atoms": "Ge2–F7", "group": "F", "length_ang": 1.908, "bond_order": 0.44, "charge": -0.64, "hydrogen_bonds_accepted": 1, "angle_from_the_leaving_atom": 170}], "other_changing_bonds": [{"atoms": "O5–H20", "length_ang": 1.246, "bond_order": 0.39}, {"atoms": "F8–H20", "length_ang": 1.109, "bond_order": 0.44}]}, {"point": "the products' complex", "molecules": "Ge₂H₅O₂F + GeH₄O + F⁻ + 3 H₂O", "free_energy_at_25_C_kJ_per_mol": {"ωB97M-V": 35.1, "PBE0-D3(BJ)": 32.7, "r²SCAN-D4": 23.9, "LC-ωPBE-D3(BJ)": 42.0, "ωB97M-V in C-PCM": 31.2}, "energy_without_thermal_terms_by_ωB97M-V_kJ_per_mol": -57.4, "centre": "Ge2", "centre's_charge": 1.38, "centre's_neighbours": [{"atoms": "Ge2–O5", "group": "OH(Ge), which leaves", "length_ang": 3.751, "bond_order": 0, "charge": -0.86, "hydrogen_bonds_accepted": 1}, {"atoms": "Ge2–O1", "group": "OH", "length_ang": 1.791, "bond_order": 0.78, "charge": -0.87, "hydrogen_bonds_accepted": 1}, {"atoms": "Ge2–O3", "group": "OH", "length_ang": 1.776, "bond_order": 0.81, "charge": -0.91, "hydrogen_bonds_accepted": 0}, {"atoms": "Ge2–Ge4", "group": "GeH₃", "length_ang": 2.439, "bond_order": 0.91, "charge": 0.28}, {"atoms": "Ge2–F8", "group": "F", "length_ang": 1.801, "bond_order": 0.58, "charge": -0.6, "hydrogen_bonds_accepted": 0}]}], "barrier": {"at_25_C_kJ_per_mol": {"ωB97M-V": 50.7, "PBE0-D3(BJ)": 55.8, "r²SCAN-D4": 40.6, "LC-ωPBE-D3(BJ)": 59.7, "ωB97M-V in C-PCM": 46.1}, "range_over_the_methods_kJ_per_mol": 19.1, "that_range_as_percent_of_ωB97M-V's_barrier": 38, "by_ωB97M-V_it_runs": "from the separate reactants to saddle 2", "its_parts_by_ωB97M-V_kJ_per_mol": {"energy_in_a_vacuum": -60.3, "the_continuum": 30.2, "zero_point_energy": 11.3, "thermal_enthalpy": -7.2, "minus_T_times_entropy": 76.7}, "the_same_rise_by_the_structures'_B3LYP-D4_kJ_per_mol": 54.7}, "rates": [{"celsius": 25, "barrier_by_ωB97M-V_kJ_per_mol": 50.7, "log10_of_the_rate_per_second_with_1_mol_per_L_of_etchant": {"ωB97M-V": 3.9, "PBE0-D3(BJ)": 3.0, "r²SCAN-D4": 5.7, "LC-ωPBE-D3(BJ)": 2.3, "ωB97M-V in C-PCM": 4.7}, "log10_of_the_dilute_rate_constant_from_the_separate_reactants_by_ωB97M-V_L_per_mol_s": 3.9}, {"celsius": 80, "barrier_by_ωB97M-V_kJ_per_mol": 64.1, "log10_of_the_rate_per_second_with_1_mol_per_L_of_etchant": {"ωB97M-V": 3.4, "PBE0-D3(BJ)": 2.6, "r²SCAN-D4": 4.9, "LC-ωPBE-D3(BJ)": 2.1, "ωB97M-V in C-PCM": 4.1}}], "net_reaction": {"about": "That bond's reaction with the neutral reagent, between separate molecules in the continuum with no explicit water, each at 1 mol/L but for water, which is pure. Against eight measured equilibria, ωB97M-V's net reactions are 28 kJ/mol (109%) too favourable for the four in which HF replaces a borate's OH, and 6 (47%) off on average for the rest. Against the NBS tables (Wagman et al., J. Phys. Chem. Ref. Data 11, Suppl. 2, 1982), ωB97M-V in SMD hydrates a lone HF 14 kJ/mol (43%) too weakly, and a water 4 kJ/mol (16%) too strongly, which by itself makes the side with HF too high.", "smiles": "F + [OH][Ge]([OH])([GeH3])[O][GeH3] >> [OH][GeH3] + [OH][Ge]([OH])([F])[GeH3]", "free_energy_at_25_C_kJ_per_mol": {"ωB97M-V": -35.4, "PBE0-D3(BJ)": -32.5, "r²SCAN-D4": -36.4, "LC-ωPBE-D3(BJ)": -32.3, "CCSD(T)": -28.6, "ωB97M-V in C-PCM": -30.1}, "energy_without_thermal_terms_by_ωB97M-V_kJ_per_mol": -30.1}, "other_saddles_or_held_points": {"about": "These are the structures' own B3LYP-D4 energies, with no thermal terms, above the reactants' complex. None is on the paths above.", "list": [{"between": ["the products' complex", "an adduct"], "is_a_saddle": true, "energy_kJ_per_mol": 18.4, "changing_bonds_ang": ["Ge–O 2.60"]}, {"between": ["intermediate 1", "an adduct"], "is_a_saddle": true, "energy_kJ_per_mol": 36.8, "changing_bonds_ang": ["O–H 1.23", "F–H 1.36", "O–H 1.19", "O–H 1.06"]}, {"between": ["the reactants' complex", "an adduct"], "is_a_saddle": true, "energy_kJ_per_mol": 39.7, "changing_bonds_ang": ["Ge–F 2.54", "O–H 1.40", "F–H 1.02"]}, {"between": ["the reactants' complex", "an adduct"], "is_a_saddle": true, "energy_kJ_per_mol": 43.2, "changing_bonds_ang": ["Ge–F 2.57", "O–H 1.40", "F–H 1.02"]}, {"between": ["the products' complex", "an adduct"], "is_a_saddle": true, "energy_kJ_per_mol": 66.9, "changing_bonds_ang": ["Ge–O 2.46"]}, {"between": ["an adduct", "an adduct"], "is_a_saddle": true, "energy_kJ_per_mol": 68.7, "changing_bonds_ang": ["Ge–F 2.60"]}, {"between": ["the reactants' complex", "the products' complex"], "is_a_saddle": true, "energy_kJ_per_mol": 71.9, "changing_bonds_ang": ["Ge–O 1.96", "Ge–F 1.93", "O–H 1.34", "F–H 1.05"]}, {"between": ["intermediate 1", "an adduct"], "is_a_saddle": true, "energy_kJ_per_mol": 76.7, "changing_bonds_ang": ["F–H 2.92"]}]}, "starts_in_the_search": 29898, "series": ["Ge–OGeH₃, with GeH₃ or OH on the centre, in which what changes is the number of OH groups on the centre", "Ge(GeH₃)(OH)₂–OGeH₃ with each etchant"], "structures_ang": {"the separate cluster": ["O -1.070 2.349 0.867", "Ge -0.307 0.720 0.735", "O -0.500 0.260 2.472", "Ge 1.981 0.668 -0.117", "O -1.492 -0.248 -0.196", "Ge -1.241 -1.731 -1.219", "H -1.032 2.835 0.029", "H -0.035 -0.566 2.680", "H 2.518 -0.761 0.043", "H 2.806 1.661 0.714", "H 1.949 1.080 -1.596", "H -1.263 -2.951 -0.283", "H 0.112 -1.588 -1.937", "H -2.427 -1.726 -2.193"], "the reactants' complex": ["O -0.426 1.905 -0.579", "Ge -0.106 0.261 -1.219", "O -1.087 -0.942 -0.296", "Ge -0.594 0.150 -3.598", "O 1.613 -0.063 -0.768", "Ge 2.611 -1.525 -1.219", "F -0.235 2.246 2.106", "F -1.802 0.883 3.066", "O 1.907 0.538 1.918", "O -3.392 0.159 0.889", "O -0.203 -1.277 2.278", "H -0.347 1.987 0.401", "H -0.723 -1.106 0.615", "H 0.468 0.977 -4.338", "H -1.996 0.731 -3.831", "H -0.536 -1.321 -4.031", "H 2.313 -2.617 -0.179", "H 4.062 -1.031 -1.148", "H 2.194 -1.947 -2.637", "H -1.045 1.567 2.611", "H 1.239 1.245 2.041", "H 1.892 0.369 0.947", "H -2.933 0.451 1.702", "H -2.666 -0.239 0.360", "H 0.630 -0.752 2.229", "H -0.838 -0.651 2.681"], "saddle 1": ["O -0.913 1.278 0.511", "Ge 0.172 0.103 -0.338", "O -0.292 0.000 -2.079", "Ge 0.893 -1.854 0.901", "O 1.625 1.210 -0.555", "Ge 1.990 2.268 -2.011", "F -1.863 -1.437 -0.475", "F 2.935 1.643 1.422", "O -1.879 -3.867 -1.390", "O 0.477 2.351 2.692", "O -3.151 -0.163 1.319", "H -1.724 0.848 0.872", "H -1.070 -0.588 -2.090", "H 0.889 -3.056 -0.052", "H -0.087 -2.067 2.063", "H 2.313 -1.602 1.437", "H 2.391 1.335 -3.161", "H 3.153 3.142 -1.525", "H 0.724 3.079 -2.320", "H 2.395 1.452 0.572", "H -2.674 -3.940 -1.938", "H -1.892 -2.933 -1.043", "H 1.392 2.166 2.413", "H -0.061 1.999 1.946", "H -2.736 -0.780 0.648", "H -3.007 -0.586 2.179"], "intermediate 1": ["O 0.792 -0.600 1.806", "Ge 1.105 -0.483 0.005", "O 0.978 -2.100 -0.840", "Ge 1.827 1.555 -1.113", "O -0.823 -0.228 -0.232", "Ge -2.086 -1.158 0.717", "F 2.959 -0.920 0.394", "F -1.558 0.277 -2.426", "O -0.111 -1.885 -3.390", "O -1.266 2.454 0.695", "O -0.043 1.660 3.092", "H 1.618 -0.870 2.240", "H 1.855 -2.514 -0.841", "H 2.965 1.183 -2.082", "H 2.372 2.511 -0.036", "H 0.687 2.233 -1.885", "H -2.320 -0.407 2.034", "H -3.331 -1.137 -0.183", "H -1.561 -2.582 0.944", "H -1.213 0.056 -1.427", "H 0.317 -2.031 -2.515", "H -0.681 -1.109 -3.219", "H -0.882 2.305 1.587", "H -1.145 1.582 0.268", "H -0.702 1.388 3.748", "H 0.247 0.818 2.658"], "saddle 2": ["O -0.659 -0.840 1.304", "Ge -1.047 0.274 -0.091", "O -0.241 1.898 -0.067", "Ge -2.608 -0.368 -1.849", "O 0.627 -0.428 -1.073", "Ge 0.998 -2.107 -1.691", "F -2.370 1.030 1.058", "F 1.430 1.362 -2.368", "O -1.177 2.362 3.162", "O 1.014 0.535 3.041", "O 2.681 0.353 0.753", "H -0.008 -1.509 1.042", "H 0.435 1.962 -0.765", "H -3.961 0.327 -1.626", "H -2.012 0.047 -3.205", "H -2.787 -1.895 -1.812", "H 0.082 -2.384 -2.894", "H 0.715 -3.064 -0.522", "H 2.483 -2.080 -2.081", "H 1.068 0.476 -1.807", "H -0.332 1.864 3.177", "H -1.668 1.940 2.425", "H 0.345 -0.010 2.566", "H 1.716 0.611 2.359", "H 1.981 0.038 0.138", "H 3.296 -0.393 0.827"], "the products' complex": ["O -0.123 0.939 1.433", "Ge -0.045 -0.846 1.557", "O -0.887 -1.601 0.188", "Ge 2.169 -1.611 2.238", "O -2.051 1.790 -0.204", "Ge -3.563 0.777 -0.331", "F 0.098 -1.109 -2.110", "F -1.244 -1.231 2.844", "O -0.258 1.482 -2.211", "O 2.567 -0.680 -1.456", "O 1.906 1.784 -0.349", "H -0.899 1.251 0.882", "H -0.478 -1.402 -0.714", "H 2.670 -2.588 1.165", "H 2.028 -2.306 3.599", "H 3.070 -0.373 2.329", "H -3.714 0.100 1.038", "H -3.369 -0.230 -1.474", "H -4.725 1.745 -0.614", "H -1.473 1.706 -1.011", "H 0.513 1.757 -1.668", "H -0.166 0.490 -2.237", "H 1.630 -0.912 -1.718", "H 2.849 -1.388 -0.859", "H 1.260 1.548 0.352", "H 2.235 0.911 -0.671"]}, "run_times": ["search by a learned potential (OrbMol-v2) plus a model of solvation, 3 runs (26 atoms): 736 to 845 s each on 32 vCPUs (AMD EPYC, Intel Xeon).", "convergence of saddles, with the descents to their ends, by B3LYP-D4 in C-PCM water, in PySCF, 17 runs (26 atoms): 389 to 3,353 s each on 16 vCPUs (AMD EPYC, Intel Xeon).", "relaxation of the lowest candidates by B3LYP-D4 in C-PCM water, in PySCF, 5 runs (26 atoms): 372 to 828 s each on 16 vCPUs (AMD EPYC, Intel Xeon).", "vibrations by B3LYP-D4 in C-PCM water, in PySCF, 5 runs (26 atoms): 575 to 702 s each on 32 vCPUs (AMD EPYC).", "def2-TZVPD single points in PySCF, in four functionals in SMD water, and in ωB97M-V also in C-PCM and a vacuum, 9 runs (26 atoms): 598 to 746 s each on 8 vCPUs (AMD EPYC, Intel Xeon).", "search by a learned potential (OrbMol-v2) plus a model of solvation, 2 runs (12 to 14 atoms): 93 to 333 s each on 16 vCPUs (AMD EPYC, Intel Xeon).", "relaxation of the lowest candidates by B3LYP-D4 in C-PCM water, in PySCF (14 atoms): 228 s on 8 vCPUs (AMD EPYC).", "vibrations by B3LYP-D4 in C-PCM water, in PySCF (14 atoms): 234 s on 16 vCPUs (AMD EPYC).", "relaxation of the lowest candidates by B3LYP-D4 in C-PCM water, in PySCF, 4 runs (2 to 12 atoms): 12 to 233 s each on 4 vCPUs (AMD EPYC).", "vibrations by B3LYP-D4 in C-PCM water, in PySCF, 4 runs (2 to 12 atoms): 7 to 189 s each on 4 vCPUs (AMD EPYC).", "search by a learned potential (OrbMol-v2) plus a model of solvation, 3 runs (2 to 10 atoms): 11 to 206 s each on 4 vCPUs (AMD EPYC).", "def2-TZVPD single points in PySCF, in four functionals in SMD water, and in ωB97M-V also in C-PCM and a vacuum, 5 runs (2 to 14 atoms): 11 to 258 s each on 4 vCPUs (AMD EPYC, Intel Xeon)."]}